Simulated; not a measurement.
{"series": "Selective deposition: each precursor, with no inhibitor, on two surfaces. The first is bare Ru(0001), and the second is α-cristobalite SiO₂(101) with 4.9 Si–H per nm²", "what_changes": "the precursor", "about": "These values are gathered from the members' own records, and the series may have further members that aren't given here. A pair of members is compared in the methods that have both. The methods disagree on it if two put it in opposite orders, each by more than any stated margin, and it's otherwise too close to tell if one is within that margin. Signs are counted likewise. A percentage is null where the mean size is within the margin. Agreement between methods doesn't show that they're right.", "quantities": [{"quantity": "log₁₀ of the precursor's uptake on the first surface over that on the second, at 250 °C", "methods_and_checks": ["Plane-wave PAW DFT, on periodic slabs. Learned potentials quenched any glass and proposed the poses and paths, and r²SCAN+rVV10 refined the lowest, so it gives the structures, bond lengths and charges. The other functionals' energies are single points on those structures, with hybrids only where the slab has a gap. A lower pose or path may exist, and only a few sorts of first reaction were searched. Rates are by transition-state theory, with the precursor at 10 Pa, and some vibrations only estimated. They can't exceed the collisions, so methods that reach that limit agree whatever their barriers. The precursor's uptake is how often an empty site gains it for at least a second. Where the bound molecule stays that long, every collision is assumed to count, less any that a calculated saddle before that state turns back. Otherwise it's the collisions times the chance of its likeliest reaction that leaves its central atom there. It has a range where a product can fall back or carry that atom off, or where the whole molecule, if it ignored its neighbours, would fill most sites but leaves within a second, as the further step that uses that state up takes a second or no time. Where r²SCAN+rVV10 has a by-product leave within that second, its calculated exit is the further step, and gives no range. A method that gives a member such a range has no value for it, so the tallies leave it out, and can overstate the agreement. An H that splits off on a metal is assumed not to return. rev-vdW-DF2 and optB88-vdW are close kin, so their agreement shows little. A star marks what is bound to the surface, and ·H a molecule or ligand that has taken up a hydrogen. This method's transition states missed our check against measurements: r²SCAN+rVV10 put 18 of 19, mostly of small molecules on silicon and metals, lower against the gas than experiments do, and was off by 0.38 eV on average (76% of their mean size, or 3.7 decades in a rate at 250 °C), and rev-vdW-DF2 by 0.30 eV (59%). A second check judged r²SCAN+rVV10's mean errors by pass marks that we fixed beforehand. Its measurements are mostly of small molecules, and its desorptions mostly of weakly bound ones, near 200 K. The 55 free-energy barriers to desorption from metals were 22% off, mostly too high, which passes, but is no better than guessing one value for all (rev-vdW-DF2 was 30% off, mostly too low, and misses). Without Au and Ag r²SCAN+rVV10's error is 32%, which would miss. The 31 on bare oxides and graphite were 18% off, which passes (rev-vdW-DF2 was 29% off, and misses). The 20 prefactors of desorption were 1.5 decades off, mostly too high, which only just passes, but is no better than guessing one value for all. The 16 free-energy barriers to a first reaction on metals were 26% off, mostly too low, which misses (rev-vdW-DF2 was 26% off, mostly too low, and misses). The 14 free-energy barriers to a layer's decomposition on metals were 51% off, mostly too high, which misses, and is no better than guessing one value for all (rev-vdW-DF2 was 50% off, and misses). The worst was four times too high, in a perfect layer that left its fragments no free site, and 3 more layers gave no value. The 10 chances that a precursor reacts at a collision were 4.2 decades off, too high in 8, which misses, and is no better than guessing one value for all (rev-vdW-DF2 was 4.0 decades off, too high in 8, and misses). About half of those references are our estimates from the dose that saturates a face, whereas the calculation is for its best site. The 12 chances that H₂ or CH₄ reacts at a collision with a metal were 1.6 decades off, too high in 12, which passes (rev-vdW-DF2 was 1.0 decades off, too high in 10, and passes). The 43 full layers' densities were 27% off, which misses. On metals the outcome was right for 42 of 43 molecules that react on heating, and 18 of 27 that leave whole, which misses. Another 5 of its slowest cases hadn't ended. No rate was checked for a precursor of Mo, Ru or Hf, on a native oxide, or for any precursor on a layer. Such calculations failed our test of whether they predict a measured selectivity. A kinetic rule, which we fixed beforehand, turned their energies into a call of growth on one surface, on the other, or with no selectivity. It was right for 22 of 50 published cases (44%), where always saying “no selectivity” is right for 25. Of the 25 selective cases it got 6 and had 3 backwards, and it called 9 of the other 25 selective. Where all the functionals agreed it was right for 19 of 38. On 24 further cases it got 11, as does that same guess. This tests the slabs, the energies and that rule together, and says nothing of any one energy's accuracy. The simpler comparisons of rates that are given here weren't tested themselves, and neither they nor the methods' agreement should be read as a forecast of whether or where a film grows. Each surface is one small, ideal patch, which is taken to stay as it is. A rate is that of the most reactive site that was found, however scarce, so a face with few such sites can seem as reactive as one with many. Steps, grain boundaries, dirt, later reactions, the precursor's decomposition in the gas and the growth of nuclei are left out, so a ratio of first steps' rates isn't a film's selectivity."], "members": [{"member": "Ru(tmm)(CO)₃ [tricarbonyl(trimethylenemethane)ruthenium]", "note": "By r²SCAN+rVV10, on Ru(0001) the precursor binds by 4.2 eV and stays, and is assumed to be taken up at every collision, which is an upper limit, as any barrier on its way in is left out. On Ru(0001) its bound state already has a bond far longer than in the gas, and so is partly reacted. On H-terminated cristobalite the precursor is taken up by reacting (Ru(tmm)(CO)₃ → Ru(tmm)(CO)₂* + CO), at under 10^-10 s⁻¹. On H-terminated cristobalite part of that reaction's way has no calculated top, so the rate may be too high. Its calculated uptake is at least tenfold faster on Ru(0001) by all 3 methods. Its binding on Ru(0001) has these doubts. The bound molecule has a bond far longer than in the gas (Ru–C, by 61%), so it's only loosely called whole. Its binding, and the barriers that count from it, are those of a molecule that has already opened or partly come apart. Its reaction on H-terminated cristobalite has these doubts. Its saddle is that of one stage of the reaction, and wasn't joined to the reactants and the product, so a higher one may lie on the way.", "r²SCAN+rVV10": 18.1, "rev-vdW-DF2": 18.9, "optB88-vdW": 15.9}, {"member": "RuO₄ [ruthenium tetroxide]", "note": "By r²SCAN+rVV10, on Ru(0001) the precursor binds by 4.8 eV and stays, and is assumed to be taken up at every collision, which is an upper limit, as any barrier on its way in is left out. On H-terminated cristobalite the precursor is taken up by reacting (Si–H* + RuO₄ → Si–(RuO₄·H)*), at about 10^0 s⁻¹. On H-terminated cristobalite a reaction whose path wasn't found could be faster. Its calculated uptake is at least tenfold faster on Ru(0001) by all 3 methods. Its binding on Ru(0001) has these doubts. The search for poses also met a reacted state (RuO₄ → RuO₂* + O* + O*) at about -6.7 eV in r²SCAN+rVV10, below the bound molecule and every product on the surface that is given. No path to it is given, so the molecule may be held more firmly than these values and rates suggest. One of its paths starts from a minimum at about -5.3 eV in r²SCAN+rVV10, which lies below the bound molecule but wasn't counted as whole. A molecule that settles there is held more firmly, and may face higher barriers, than is given. Its binding on H-terminated cristobalite has these doubts. The search for poses also met a reacted state (RuO₄ → RuO₄(H₂)*, with what it took from the face in brackets) at about -4.9 eV in r²SCAN+rVV10, below the bound molecule and every product on the surface that is given. No path to it is given, so the molecule may be held more firmly than these values and rates suggest.", "r²SCAN+rVV10": 4.8, "rev-vdW-DF2": 5.1, "optB88-vdW": 4.3}]}, {"quantity": "the precursor's binding energy on the first clean surface less that on the second, in eV, which is negative where the first binds it more strongly", "methods_and_checks": ["Plane-wave PAW DFT, on periodic slabs. Learned potentials quenched any glass and proposed the poses and paths, and r²SCAN+rVV10 refined the lowest, so it gives the structures, bond lengths and charges. The other functionals' energies are single points on those structures, with hybrids only where the slab has a gap. A lower pose or path may exist, and only a few sorts of first reaction were searched. This method's transition states missed our check against measurements: r²SCAN+rVV10 put 18 of 19, mostly of small molecules on silicon and metals, lower against the gas than experiments do, and was off by 0.38 eV on average (76% of their mean size, or 3.7 decades in a rate at 250 °C), and rev-vdW-DF2 by 0.30 eV (59%). A second check judged r²SCAN+rVV10's mean errors by pass marks that we fixed beforehand. Its measurements are mostly of small molecules, and its desorptions mostly of weakly bound ones, near 200 K. The 55 free-energy barriers to desorption from metals were 22% off, mostly too high, which passes, but is no better than guessing one value for all (rev-vdW-DF2 was 30% off, mostly too low, and misses). Without Au and Ag r²SCAN+rVV10's error is 32%, which would miss. The 31 on bare oxides and graphite were 18% off, which passes (rev-vdW-DF2 was 29% off, and misses). The 20 prefactors of desorption were 1.5 decades off, mostly too high, which only just passes, but is no better than guessing one value for all. The 16 free-energy barriers to a first reaction on metals were 26% off, mostly too low, which misses (rev-vdW-DF2 was 26% off, mostly too low, and misses). The 14 free-energy barriers to a layer's decomposition on metals were 51% off, mostly too high, which misses, and is no better than guessing one value for all (rev-vdW-DF2 was 50% off, and misses). The worst was four times too high, in a perfect layer that left its fragments no free site, and 3 more layers gave no value. The 10 chances that a precursor reacts at a collision were 4.2 decades off, too high in 8, which misses, and is no better than guessing one value for all (rev-vdW-DF2 was 4.0 decades off, too high in 8, and misses). About half of those references are our estimates from the dose that saturates a face, whereas the calculation is for its best site. The 12 chances that H₂ or CH₄ reacts at a collision with a metal were 1.6 decades off, too high in 12, which passes (rev-vdW-DF2 was 1.0 decades off, too high in 10, and passes). The 43 full layers' densities were 27% off, which misses. On metals the outcome was right for 42 of 43 molecules that react on heating, and 18 of 27 that leave whole, which misses. Another 5 of its slowest cases hadn't ended. No rate was checked for a precursor of Mo, Ru or Hf, on a native oxide, or for any precursor on a layer. These are calculated steps on ideal slabs, and no forecast of whether or where a film grows, even where the methods agree. A rule that we built on such steps called 22 of 50 published cases of selective deposition rightly (44%), where always saying “no selectivity” gets 25."], "members": [{"member": "Ru(tmm)(CO)₃ [tricarbonyl(trimethylenemethane)ruthenium]", "note": "Its binding on Ru(0001) has these doubts. The bound molecule has a bond far longer than in the gas (Ru–C, by 61%), so it's only loosely called whole. Its binding, and the barriers that count from it, are those of a molecule that has already opened or partly come apart.", "r²SCAN+rVV10": -3.75, "rev-vdW-DF2": -3.18, "optB88-vdW": -2.65}, {"member": "RuO₄ [ruthenium tetroxide]", "note": "Its binding on Ru(0001) has these doubts. The search for poses also met a reacted state (RuO₄ → RuO₂* + O* + O*) at about -6.7 eV in r²SCAN+rVV10, below the bound molecule and every product on the surface that is given. No path to it is given, so the molecule may be held more firmly than these values and rates suggest. One of its paths starts from a minimum at about -5.3 eV in r²SCAN+rVV10, which lies below the bound molecule but wasn't counted as whole. A molecule that settles there is held more firmly, and may face higher barriers, than is given. Its binding on H-terminated cristobalite has these doubts. The search for poses also met a reacted state (RuO₄ → RuO₄(H₂)*, with what it took from the face in brackets) at about -4.9 eV in r²SCAN+rVV10, below the bound molecule and every product on the surface that is given. No path to it is given, so the molecule may be held more firmly than these values and rates suggest.", "r²SCAN+rVV10": -4.43, "rev-vdW-DF2": -3.85, "optB88-vdW": -3.78}]}]}